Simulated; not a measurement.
{"formula": "Zr3C", "space_group": "R-3m", "property": "surface energy and work function", "of": {"face": "(1 0 -1 1)", "termination": "half a plane of Zr, with Zr at 0.62 Å and C at 1.41 Å beneath it as cut"}, "method": {"name": "r²SCAN on a slab", "program": "dft", "known_error": "In our r²SCAN tests, work functions were 0.2 eV too low on average and up to 0.7 (37 faces of 16 crystals), and five elements' mean surface energies within 21% of measurement; compounds' are untested."}, "notes": ["The surface stress is rough: in our test on one face of a metal, it went from 0.8 to 1.9 N/m with the mesh and the thickness.", "The cut leaves half of one plane on each side, and a face that ends in a whole plane can have very different values.", "The cut breaks 41.2 Zr–Zr (3.23 to 3.32 Å) and 7.5 Zr–C (2.31 Å) bonds per nm², for the two new faces together.", "The slab is bare and stoichiometric. A learned potential (PET-OMat) chose its cut and starting positions, from which r²SCAN relaxed it. A reconstruction may have been missed, and no other thickness was tried."], "values": {"surface_energy_J_per_m2": 1.9, "work_function_eV": 3.43, "tensile_surface_stress_averaged_over_directions_N_per_m": 1.0, "outer_atoms_move_out_from_slab_middle_A": {"Zr": -0.49}}, "structure": {"cell": {"a": 3.286, "c": 24.227}, "sites": [["Zr", "3a", 0, 0, 0], ["Zr", "6c", 0, 0, 0.2207], ["C", "3b", 0, 0, 0.5]], "relaxed_in": "r²SCAN", "starting_structure": "a calculated one from the Alexandria database", "slab": {"atoms": 48, "thickness_A": 17.0, "surface_cell": {"a": 3.29, "b": 16.26, "gamma": 90.0}}}, "ground_state": {"method": "r²SCAN", "program": "dft", "energy_above_hull_meV_per_atom": 82, "magnetic_order": "none"}, "notes_on_the_results": {"notes": ["Another cut of this face gives 1.94 J/m², as the mean of its two sides."]}, "run_times": {"this_property": ["The learned potential PET-OMat, first guess at the structure, which DFT may not use (4 atoms): 9 s on 4 vCPUs (AMD EPYC).", "The learned potential PET-OMat, screening and relaxations of candidate slabs, 3 runs (at most 112 atoms): from 29 s (1 face) to 1.8 min (13 faces) on 16 vCPUs (AMD EPYC), summing to 3.2 min.", "r²SCAN relaxation in a fixed cell, 4 runs (cell with vacuum): from 2.0 min (24 atoms, 55 k-points, 8 steps) to 5.7 min (48 atoms, 33 k-points, 8 steps) on 16 vCPUs (AMD EPYC), summing to 14 min.", "r²SCAN single point, 6 runs: from 16 s (8 atoms, 1,530 k-points) to 1.9 min (24 atoms, 119 k-points, cell with vacuum) on 16 vCPUs, summing to 5.5 min.", "r²SCAN single point, 2 runs (4 atoms): 64 s (2,737 k-points) and 67 s (2,856 k-points) on 4 vCPUs (AMD EPYC).", "Together these used 6.1 vCPU-hours.", "These runs were for 4 cuts of its faces together."]}}